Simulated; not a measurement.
{"formula": "Pb2ZnNpO8", "space_group": "Cmmm", "property": "band gap", "method": {"name": "HSE06, without phonons or spin–orbit coupling", "program": "dft", "known_error": "We have no test on such magnets, and in our tests on four magnetic dioxides of actinides HSE06 missed the measured gap by 0.3 eV on average."}, "notes": ["Whether the gap is direct is judged in the zone of the magnetic cell, which is twice as large as the crystal's primitive cell and folds its bands.", "Spin–orbit coupling, which is left out, splits a partly filled f shell, and may change this gap markedly.", "The remaining notes are on the crystal's structure and ground state.", "A partly filled 5f shell has several states in r²SCAN, and a calculation can end in one that is up to 0.1 eV per atom above the lowest, with another gap and another ranking of the magnetic orders.", "The ground state's moments on neptunium are the spins alone, without the orbital moments that spin–orbit coupling brings. The real moments on neptunium, and their order, may be quite different, or they may vanish.", "r²SCAN puts the filled 5f levels of neptunium too high and the empty ones too low, so the real gap may be much wider than r²SCAN's, as it was by 1.5 to 2 eV in our tests of three dioxides.", "r²SCAN can choose the wrong magnetic order, or give one to a crystal that really has none."], "structure": {"cell": {"a": 7.033, "b": 7.094, "c": 6.509}, "sites": [["Pb", "4k", 0, 0, 0.2416], ["Zn", "2b", 0.5, 0, 0], ["Np", "2c", 0.5, 0, 0.5], ["O", "4g", 0.2052, 0, 0], ["O", "4h", 0.1936, 0, 0.5], ["O", "8n", 0, 0.3136, 0.2651]], "relaxed_in": "r²SCAN", "starting_structure": "a calculated one from the Alexandria database"}, "values": {"band_gap_eV": 2.7, "gap_type": "indirect", "least_direct_gap_eV": 2.84, "band_gap_with_spin_orbit_eV": null}, "ground_state": {"method": "r²SCAN", "program": "dft", "energy_above_hull_meV_per_atom": 61, "band_gap_eV": 1.34, "band_gap_with_spin_orbit_eV": 1.22, "magnetic_order": "antiferromagnetic"}, "notes_on_the_results": {"notes": ["HSE06 with spin–orbit coupling isn't set up here for magnets. The change that the coupling makes in r²SCAN would leave a gap of 2.59 eV, but what it does to this partly filled shell there needn't hold in HSE06."]}, "run_times": {"this_property": ["HSE06 single point with band energies, 2 runs (24 atoms, 30 k-points, bands at 8 k-points, spin-polarised): 11 to 13 min each on 16 vCPUs (Intel Xeon).", "PBEsol+U single point, 2 runs (24 atoms, 8 k-points, spin-polarised): 26 to 34 s each on 4 vCPUs (Intel Xeon).", "PBEsol+U search for the lowest filling of the orbitals (24 atoms, 8 k-points, spin-polarised, light settings): 18 s on 4 vCPUs (Intel Xeon).", "Together these used 6.4 vCPU-hours."]}}